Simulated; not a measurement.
{"formula": "Ca2SnS3", "space_group": "P-3m1", "property": "dielectric response", "method": {"name": "r²SCAN perturbation theory, at 0 K", "program": "dft", "known_error": "In our tests against measurements, in r²SCAN, electronic permittivities of main-group and closed-shell compounds were typically 4% too high (65 crystals), and static ones over 40 were from 6 to 130% too high, the largest worst (8, mostly measured at room temperature)."}, "notes": ["The indices and the reflectance, at normal incidence, hold well below the gap and above the vibrations, and the polarisability is by Clausius and Mossotti's relation. A single permittivity is a mean over directions, and the single index and the reflectance follow from the mean electronic permittivity. The principal indices are listed lowest first, and the birefringence is their spread.", "Tensors have x along a and y in the plane of a and b, and a Born tensor is that of the atom at its site's listed position, with a row for each direction of the field. An element's sites are numbered in the structure's order.", "The listed frequencies are harmonic, at Γ and transverse, with each degenerate set given once. Stability away from Γ wasn't calculated.", "The values leave out spin–orbit coupling.", "The remaining notes are on the crystal's structure and ground state.", "The gap in r²SCAN is typically 20 to 30% too narrow, by our tests."], "values": {"static_permittivity": 41.4, "electronic_permittivity": 6.48, "ionic_permittivity": 34.9, "refractive_index": 2.54, "principal_refractive_indices": [2.465, 2.584, 2.584], "birefringence": 0.119, "reflectance_below_the_gap": 0.19, "electronic_polarisability_Å3_per_formula_unit": 22.1, "static_permittivity_tensor": [[53.5, 0, 0], [0, 53.5, 0], [0, 0, 17.1]], "electronic_permittivity_tensor": [[6.68, 0, 0], [0, 6.68, 0], [0, 0, 6.08]], "born_charges_e": [{"site": "Ca", "mean": 2.5, "tensor": [[2.33, 0, 0], [0, 2.33, 0], [0, 0, 2.86]]}, {"site": "Sn", "mean": 3.57, "tensor": [[4.12, 0, 0], [0, 4.12, 0], [0, 0, 2.47]]}, {"site": "S1", "mean": -2.6, "tensor": [[-2.41, 0, 0], [0, -2.41, 0], [0, 0, -2.98]]}, {"site": "S2", "mean": -2.99, "tensor": [[-3.18, 0, 0], [0, -3.18, 0], [0, 0, -2.6]]}], "infrared_active_frequencies_cm-1": [46, 148, 164, 194, 219, 282], "permittivity_that_each_adds": [25.0, 0.72, 3.23, 2.81, 2.95, 0.14], "other_optical_frequencies_cm-1": [128, 195, 210, 302], "highest_polar_longitudinal_frequency_cm-1": 331}, "structure": {"cell": {"a": 4.057, "c": 10.046}, "sites": [["Ca", "2d", "1/3", "2/3", 0.3372], ["Sn", "1a", 0, 0, 0], ["S", "1b", 0, 0, 0.5], ["S", "2d", "1/3", "2/3", 0.8244]], "relaxed_in": "r²SCAN", "starting_structure": "a calculated one from the Open Quantum Materials Database"}, "ground_state": {"method": "r²SCAN", "program": "dft", "energy_above_hull_meV_per_atom": 63, "magnetic_order": "none"}, "notes_on_the_results": {"notes": ["Of the 34.9 that the ions add to the mean permittivity, 25.0 comes from the vibration at 46 cm⁻¹ (kinetic energy 60% Sn, 22% S and 19% Ca), 3.23 from that at 164 cm⁻¹ (87% S and 13% Ca) and 2.95 from that at 219 cm⁻¹ (59% S and 41% Ca). The polar vibrations' mean frequency, weighted by what each adds and taken over inverse squares, is 53 cm⁻¹.", "The lowest optical vibration's kinetic energy is 60% Sn, 22% S and 19% Ca, and the highest one's 54% Ca and 46% S.", "The structure's symmetry forbids piezoelectricity.", "The remaining notes are on the crystal's structure and ground state.", "Another structure of this formula, one from Alexandria in space group Immm, lies 9 meV per atom below the crystal."]}, "run_times": {"this_property": ["r²SCAN DFPT Γ-point phonons, permittivity and Born charges with their ground state (6 atoms, 144 k-points, further k-points of its own for the field's response): 14 s on 16 vCPUs (Intel Xeon).", "r²SCAN DFPT Γ-point phonons with their ground state (6 atoms, 540 k-points): 17 s on 16 vCPUs (AMD EPYC).", "Together these used 8.3 vCPU-minutes."]}}